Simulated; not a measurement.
{"formula": "Cs3TlMn2Cl8", "space_group": "P-3m1", "property": "magnetocrystalline anisotropy and orbital moments", "method": {"name": "r²SCAN with spin–orbit coupling, in the projected form, by second variation", "program": "dft", "known_error": "On insulators with first-row d³ or high-spin d⁵ ions in our tests, it missed the measured anisotropy by up to 0.35 meV per magnetic atom. On eight of those in the DFT code, second variation missed by up to 0.13 meV, which was half of that crystal's measured value, and gave the wrong sign for one with a tiny anisotropy. r²SCAN has no unique form for spins that can tilt. On 60 random magnets with small cells, in the DFT code but with older PAW data and coarser k-meshes, the spin–orbit part in its multicollinear form, which we trust less, differed from the projected form's by a median of 21%, and had the other sign for 6. In the projected form, second variation came within 10% of self-consistent runs for 56 of the 58 of those that had both."}, "notes": ["These values belong to the calculated collinear order, which may well not be the real one, and another order would have others.", "In the calculated order, spins are opposed in all of the Mn–Mn pairs at 5.61 Å and in none at 7.48 Å. The real crystal's pattern can be another.", "With so heavy an element, second variation can be a third off a self-consistent result.", "The anisotropy is for 0 K, and includes the dipolar energy. We haven't tested the orbital moments against measurements.", "An element's sites are numbered as they come in the structure.", "The remaining notes are on the crystal's structure and ground state.", "In our tests on five chlorides and bromides, the gap in r²SCAN with a U was up to 1.5 eV too narrow.", "With spin–orbit coupling a gap in r²SCAN+U+rVV10 is usually too narrow, so it needn't be nearer the real one than the gap without.", "r²SCAN+U+rVV10 can choose the wrong magnetic order, or give one to a crystal that really has none."], "caution": "Some of these results are doubtful; see the notes after them.", "structure": {"cell": {"a": 7.476, "c": 9.855}, "sites": [["Cs", "1a", 0, 0, 0], ["Cs", "2d", "1/3", "2/3", 0.385], ["Tl", "1b", 0, 0, 0.5], ["Mn", "2d", "1/3", "2/3", 0.8179], ["Cl", "2d", "1/3", "2/3", 0.0516], ["Cl", "6i", 0.1706, 0.8294, 0.7077]], "relaxed_in": "r²SCAN+U+rVV10 (U = 1.7 eV on Mn)", "starting_structure": "a calculated one from the Alexandria database"}, "values": {"anisotropy_constant_MJ_per_m3": -0.058, "anisotropy_energy_meV_per_magnetic_atom": -0.086, "easy_plane_at_right_angles_to": "c", "direction_is_clear_of_the_known_error": false, "orbital_moments_μB": {"spins along c": {"Mn": 0.004}, "spins along a": {"Mn": 0.006}}}, "ground_state": {"method": "r²SCAN+U+rVV10", "program": "dft", "energy_above_hull_meV_per_atom": 81, "magnetic_order": "antiferromagnetic"}, "notes_on_the_results": {"notes": ["Spin–orbit coupling is added to the collinear state by second variation. In r²SCAN the spin moments within atomic spheres are Mn ±4.22, Cl1 ±0.04, Cl2 ±0.04 μB. This calculation leaves out the U, so its moments and gap differ from the ground state's. Without spin–orbit coupling, and on a rough k-mesh, the gap is about 3.8 eV.", "The spins come out lying in the plane at right angles to c. Along c they cost 0.086 meV per magnetic atom more, so K = −0.058 MJ/m³. In our tests on insulators semilocal functionals have missed by as much as this K, so which direction is easiest is in some doubt.", "In meV per magnetic atom, the energy along a less that along c is made of −0.072 from spin–orbit coupling in second variation and −0.013 from the dipolar fields between the atoms (without a sample's shape). Half the change in each element's spin–orbit energy is Cs +0.004, Tl −0.003, Mn −0.046, Cl −0.025. That splits what two elements cause together equally between them, and would add up to the first part if second order were exact.", "Orbital moments are means over a site's atoms, projected on orthogonalised (Löwdin) atomic orbitals, in second variation, and positive where parallel to the atom's spin.", "The dipolar part is summed over the spin density of the run without spin–orbit coupling. It leaves out each atom's field on itself, taking an atom to be all the points that lie nearest to it. With touching spheres as the atoms, it would be −0.020 meV per magnetic atom, in place of −0.013.", "In its projected form, r²SCAN sees the spin density only along the direction that is being tested, so a tilt of the spins away from that direction has no exchange field.", "The finest k-mesh has 144 points, with a smearing of 0.05 eV. The directions are compared by their free energies at that smearing. The PAW data and the cutoff, of 528 eV, are the defaults of the DFT code."]}, "run_times": {"this_property": ["r²SCAN single point (14 atoms, 18 k-points, spin-polarised): 38 s on 4 vCPUs (Intel Xeon).", "NumPy and SciPy, dipolar sum over the spin density: 30 s on 4 vCPUs (Intel Xeon).", "r²SCAN single point with force-theorem magnetic anisotropy, continued from the converged state, 2 runs (14 atoms, 18 k-points, spin-polarised): 1.7 min and 3.7 min (144-point k-mesh for the non-self-consistent bands) on 4 vCPUs (Intel Xeon).", "Together these used 26 vCPU-minutes."]}}